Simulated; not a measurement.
{"formula": "C10H14Br2ClN", "space_group": "P-1", "property": "band gap under pressure", "method": {"name": "r²SCAN+rVV10, from cells of slightly less and more volume with the shape and atoms relaxed, at 0 K", "program": "dft", "known_error": "In our tests of r²SCAN on nine mostly stiff crystals without moments, the gap's dE/d ln V was on average 1.0 eV from the measured one and its dE/dP 7 meV per GPa, though a soft crystal's error per GPa can be many times that."}, "notes": ["Its molecules, chains or layers are only weakly bound to one another, so the modulus, and any slope per GPa, is rough.", "The remaining notes are on the crystal's structure and ground state.", "In a crystal of molecules, the gap in r²SCAN+rVV10 was typically 35 to 45% narrower than by G₀W₀ in our tests."], "caution": "The crystal's structure or ground state is in some doubt; see the notes after the results.", "values": {"gap_slope_with_pressure_meV_per_GPa": -144, "gap_slope_with_log_volume_eV": 1.61, "least_direct_gap_slope_with_log_volume_eV": 1.22, "hydrostatic_bulk_modulus_GPa": 11.2}, "structure": {"cell": {"a": 5.09, "b": 8.833, "c": 13.283, "alpha": 83.34, "beta": 84.27, "gamma": 86.41}, "sites": [["C", "2i", 0.0436, 0.0392, 0.3288], ["C", "2i", -0.057, 0.2959, 0.9145], ["C", "2i", 0.0346, 0.1778, 0.3686], ["C", "2i", 0.0865, 0.8601, 0.12], ["C", "2i", 0.1312, 0.2874, 0.9973], ["C", "2i", 0.2505, 0.8542, 0.2109], ["C", "2i", 0.2394, 1.0057, 0.2523], ["C", "2i", 0.2158, 0.288, 0.3324], ["C", "2i", 0.4126, 0.1178, 0.2121], ["C", "2i", 0.3971, 0.2575, 0.2508], ["H", "2i", 0.057, 0.2146, 0.065], ["H", "2i", 0.1717, 0.7693, 0.271], ["H", "2i", 0.2317, 0.3981, 0.4606], ["H", "2i", 0.0145, 0.3725, 0.8478], ["H", "2i", 0.0986, 0.0449, 0.6412], ["H", "2i", 0.1732, 0.9374, 0.0563], ["H", "2i", 0.1108, 0.0896, 0.8585], ["H", "2i", 0.0458, 0.4977, 0.3743], ["H", "2i", 0.2508, 0.6554, 0.0584], ["H", "2i", 0.3261, 0.2392, -0.0288], ["H", "2i", 0.159, 0.3992, 1.0211], ["H", "2i", 0.4558, 0.8175, 0.1896], ["H", "2i", 0.3814, 0.4892, 0.3564], ["H", "2i", 0.5596, 0.0976, 0.1496], ["N", "2i", 0.2182, 0.4259, 0.3817], ["Br", "2i", 0.2348, 0.7809, 0.5278], ["Br", "2i", 0.3749, 0.5908, 0.8117], ["Cl", "2i", 0.2837, 0.3524, 0.6159]], "relaxed_in": "r²SCAN+rVV10", "starting_structure": "a measured one from the Crystallography Open Database"}, "ground_state": {"method": "r²SCAN+rVV10", "program": "dft", "energy_above_hull_meV_per_atom": 129, "band_gap_eV": 3.91, "magnetic_order": "none"}, "notes_on_the_results": {"notes": ["With 2% less and more volume (steps of 0.02 in ln V), and the shape and atoms relaxed, the pressure changes by +0.25 and −0.20 GPa, which is a bulk modulus of 11.2 GPa. Each 1% of volume changes a by 0.24%, b by 0.41% and c by 0.29%, and the angles too.", "The r²SCAN+rVV10 gap changes by −33 meV when squeezed and by +31 meV when stretched, so dE/d ln V is 1.61 eV and dE/dP is −143.5 meV per GPa.", "The least direct gap changes by −25 meV when squeezed and by +24 meV when stretched, so its dE/d ln V is 1.22 eV and its dE/dP is −109.0 meV per GPa.", "The remaining notes are on the crystal's structure and ground state.", "The crystal's relaxation moved far from the starting structure.", "Its volume ends 9% smaller and its cell's c ends 11% shorter than in the measured structure from which it began. The calculation leaves out thermal and zero-point expansion."]}, "run_times": {"this_property": ["r²SCAN+rVV10 relaxation in a fixed cell, 11 runs (56 atoms, 84 k-points): from 34 s (1 step) to 3.0 min (8 steps) on 16 vCPUs (Intel Xeon), summing to 18 min.", "r²SCAN+rVV10 single point with band energies, 3 runs (56 atoms, 20 k-points, bands at 46 k-points): 15 to 17 s each on 16 vCPUs (Intel Xeon), summing to 47 s.", "Together these used 5.0 vCPU-hours."]}}